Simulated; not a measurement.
{"series": "Films of Mo3B2 (space group P4/mbm) with diffuse faces", "what_changes": "the face and the current's direction", "about": "These values are gathered from the members' own records, and the series may have further members that aren't given here. A pair of members is compared in the methods that have both. The methods disagree on it if two put it in opposite orders, each by more than any stated margin, and it's otherwise too close to tell if one is within that margin. Signs are counted likewise. A percentage is null where the mean size is within the margin. Agreement between methods doesn't show that they're right.", "quantities": [{"quantity": "the resistivity at 10 nm and 295 K, in µΩ cm", "methods_and_checks": ["Plane-wave PAW DFT, on perfect crystals, each at its functional's own 0 K lattice. Each film or square line is a flawless single crystal at 295 K, with the bulk's bands, and with walls that are assumed to scatter every electron diffusely. Grain boundaries, liners, surface states and confinement are left out, so the narrowest widths only show that model's limit. It's solved in the relaxation-time approximation, in which each state takes the transport time of the nearest patch of the Fermi surface in the bulk's full Boltzmann solution for scattering by phonons. A mean is over 192 evenly spread orientations, as for long grains in series. This model passed its lab check on elemental metals' films. With diffuse faces the main method differed from 16 measured rises in resistivity of thin single-crystal films, of 6 elemental metals and nearly all from one laboratory, by 39% on average (12 too low), where our limit for passing is 50%, and gave about half of the one magnet's. It differed from 12 less certain values by a factor of 1.5 on average. An earlier study of this model missed a stricter limit on more films. Lines are unchecked. No compound has a firm check. The indices count a conventional cell whose a, b and c are 6.01, 6.01 and 3.14 Å."], "members": [{"member": "(001), with the current along [100]", "r²SCAN": 22.8, "PBEsol": 21.3, "RPBE": 24.2, "r²SCAN with spin–orbit coupling": 23.3}, {"member": "(001), with the current at right angles to [100]", "r²SCAN": 22.8, "PBEsol": 21.3, "RPBE": 24.2, "r²SCAN with spin–orbit coupling": 23.3}, {"member": "(100), with the current along [001]", "r²SCAN": 33.4, "PBEsol": 34.5, "RPBE": 37.7, "r²SCAN with spin–orbit coupling": 33.9}, {"member": "(100), with the current at right angles to [001]", "r²SCAN": 23.1, "PBEsol": 21.7, "RPBE": 24.6, "r²SCAN with spin–orbit coupling": 23.6}, {"member": "(110), with the current along [001]", "r²SCAN": 33.2, "PBEsol": 34.3, "RPBE": 37.5, "r²SCAN with spin–orbit coupling": 33.6}, {"member": "(110), with the current at right angles to [001]", "r²SCAN": 22.7, "PBEsol": 21.3, "RPBE": 24.2, "r²SCAN with spin–orbit coupling": 23.2}, {"member": "(101), with the current along [010]", "r²SCAN": 22.7, "PBEsol": 21.2, "RPBE": 24.1, "r²SCAN with spin–orbit coupling": 23.1}, {"member": "(101), with the current at right angles to [010]", "r²SCAN": 24.1, "PBEsol": 23.0, "RPBE": 26.0, "r²SCAN with spin–orbit coupling": 24.5}, {"member": "(111), with the current along [10-1]", "r²SCAN": 24.4, "PBEsol": 23.3, "RPBE": 26.3, "r²SCAN with spin–orbit coupling": 24.8}, {"member": "(111), with the current at right angles to [10-1]", "r²SCAN": 23.7, "PBEsol": 22.6, "RPBE": 25.5, "r²SCAN with spin–orbit coupling": 24.2}], "agreement": {"margin": 0.3, "all methods": {"on_each_member's_sign": {"agree": 10, "disagree": 0}, "on_each_pair's_order": {"agree": 34, "disagree": 0, "too_close_to_tell": 11}}, "PBEsol against r²SCAN": {"on_each_member's_sign": {"agree": 10, "disagree": 0}, "on_each_pair's_order": {"agree": 35, "disagree": 0, "too_close_to_tell": 10}, "mean_difference": -0.84, "mean_absolute_difference_as_percent_of_the_mean_size": 5.1, "mean_absolute_difference_in_changes_between_members_as_percent_of_their_mean_size": 24.6}, "RPBE against r²SCAN": {"on_each_member's_sign": {"agree": 10, "disagree": 0}, "on_each_pair's_order": {"agree": 35, "disagree": 0, "too_close_to_tell": 10}, "mean_difference": 2.14, "mean_absolute_difference_as_percent_of_the_mean_size": 8.5, "mean_absolute_difference_in_changes_between_members_as_percent_of_their_mean_size": 27.6}, "r²SCAN with spin–orbit coupling against r²SCAN": {"on_each_member's_sign": {"agree": 10, "disagree": 0}, "on_each_pair's_order": {"agree": 34, "disagree": 0, "too_close_to_tell": 11}, "mean_difference": 0.46, "mean_absolute_difference_as_percent_of_the_mean_size": 1.8, "mean_absolute_difference_in_changes_between_members_as_percent_of_their_mean_size": 1.3}}}]}